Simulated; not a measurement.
{"formula": "VRhPtZn", "space_group": "P4mm", "property": "plasma frequency and Fermi velocity", "method": {"name": "r²SCAN", "program": "The DFT code and BoltzTraP2 26.3.1", "known_error": "In our tests on 28 metals, its plasma frequencies missed the measured ones by 13% in the median and were mostly too high, most of all in the magnets Fe and FeSn, at 1.7 and 2.6 times the measured."}, "notes": ["BoltzTraP2 interpolated the bands from 468 irreducible k-points. The sums over the Fermi surface are at 300 K, without spin–orbit coupling. The plasma frequency is Drude's, unscreened. All electrons are taken to have one mean free path λ, which isn't calculated. Correlations that make electrons heavier are left out.", "These are the figures of the magnetic order that is given, and can change much with that order.", "The remaining notes are on the crystal's structure and ground state.", "r²SCAN can give a metal moments that are too large, or that the real one lacks, and can choose the wrong order."], "values": {"plasma_frequency_eV": 4.12, "rms_fermi_velocity_1e5_m_per_s": 4.85, "resistivity_times_mean_free_path_1e-16_ohm_m2": 15.4, "lowest_plasma_frequency_eV": 3.23, "highest_plasma_frequency_eV": 4.5, "resistivity_times_mean_free_path_along_best_axis_1e-16_ohm_m2": 12.8, "resistivity_times_mean_free_path_along_worst_axis_1e-16_ohm_m2": 25.6}, "structure": {"cell": {"a": 2.807, "c": 7.033}, "sites": [["V", "1a", 0, 0, 0], ["Rh", "1b", 0.5, 0.5, 0.2319], ["Pt", "1b", 0.5, 0.5, 0.7392], ["Zn", "1a", 0, 0, 0.4806]], "relaxed_in": "r²SCAN", "starting_structure": "a calculated one from the Alexandria database"}, "ground_state": {"method": "r²SCAN", "program": "dft", "energy_above_hull_meV_per_atom": 34, "magnetic_order": "antiferromagnetic"}, "notes_on_the_results": {"notes": ["The plasma frequency is 4.50 eV in the ab plane and 3.23 along c, with a root mean square of 4.12. On their own k-mesh, these sums have 0.38 states per eV and atom at the Fermi level.", "The resistivity times λ is 12.8 × 10⁻¹⁶ Ω m² in the ab plane and 25.6 along c, with a harmonic mean of 15.4."]}, "run_times": {"this_property": ["r²SCAN single point with band energies, 5 runs (8 atoms, 2,304 k-points, spin-polarised): from 23 s (bands at 84 k-points) to 49 s (bands at 468 k-points) on 16 vCPUs (AMD EPYC), summing to 3.0 min.", "BoltzTraP2, band interpolation and Boltzmann transport, 3 runs (8 atoms): from 11 s (22 bands, 84 irreducible k-points) to 14 s (22 bands, 468 irreducible k-points) on 4 vCPUs (AMD EPYC), summing to 36 s.", "Together these used 50 vCPU-minutes."]}}